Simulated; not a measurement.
{"formula": "TiCoPtZn", "space_group": "F-43m", "property": "magnetic ground state among collinear orders", "method": {"name": "r²SCAN", "program": "dft", "known_error": "On metals of V to Ni other than oxides and halides in our tests, it told rightly whether a magnet has a net moment or is an antiferromagnet in 82 of 96, made strong magnets' net moments 14% too large on average, and gave moments to 13 of 22 that have no magnetic order. Its competing phases and elements may have used any of our builds. Put on one zero, their energies agreed within 0.13 meV per atom in nine of ten, but about one magnetic run in fifty ended in another state."}, "notes": ["The moments are spins alone, and a site's is that within a sphere whose radius is about 0.4 of its atom's shortest bond.", "The values with spin–orbit coupling rest on a further run, with no atom moved and the spins started along c. All the others leave it out.", "Plain r²SCAN's moments in the antiferromagnetic metals that we tested were about right where the measured ones are large, but 1 to 2 μB too high where those are about 2 μB or less. Plain r²SCAN also gives moments, small or large, to many metals that have no magnetic order."], "caution": "Some of these results are doubtful; see the notes after them.", "values": {"magnetic_order": "antiferromagnetic", "kind_of_order_is_decided_in_this_method": true, "net_moment_μB_per_formula_unit": 0.0, "site_moments_μB": {"Co": [1.59, -1.59], "Pt": [0.07, -0.07]}, "with_spin_orbit": {"sizes_of_spin_moments_μB": {"Co": 1.6}}, "without_it_on_the_same_k_points": {"sizes_of_spin_moments_μB": {"Co": 1.6}}, "list_of_orders": [{"order": "the ground state's order (spins opposed in 2/3 of the Co–Co pairs at 4.27 Å and none at 6.04 Å)", "energy_meV_per_magnetic_atom": -48}, {"order": "parallel spins", "energy_meV_per_magnetic_atom": 0}, {"order": "spins opposed in 2/3 of the Co–Co pairs at 4.27 Å and 1/3 at 6.04 Å", "energy_meV_per_magnetic_atom": 18.3}, {"order": "spins opposed in half of the Co–Co pairs at 4.27 Å and all at 6.04 Å", "energy_meV_per_magnetic_atom": 179}]}, "structure": {"cell": {"a": 6.035}, "sites": [["Ti", "4a", 0, 0, 0], ["Co", "4c", 0.25, 0.25, 0.25], ["Pt", "4d", 0.75, 0.75, 0.75], ["Zn", "4b", 0.5, 0.5, 0.5]], "relaxed_in": "r²SCAN", "starting_structure": "a calculated one from the Alexandria database"}, "ground_state": {"method": "r²SCAN", "program": "dft", "energy_above_hull_meV_per_atom": 0}, "notes_on_the_results": {"notes": ["By their coarse meshes of k-points, the list's energies can be several meV off.", "The crystal's relaxation moved far from the starting structure.", "The crystal's relaxation began in space group I-4m2 with 4 atoms in the primitive cell, and ended within 0.03 Å of the higher symmetry of space group F-43m.", "Spins are opposed in 2/3 of the Co–Co pairs at 4.27 Å and in none at 6.03 Å. The spins form alternating (001) layers, 3.0 Å apart.", "This is the lowest state found from nine collinear starts. The list's distances and energies, per Co, are from rougher runs with fewer k-points, on the structure relaxed from parallel spins. With the two compared states relaxed and with the full k-points, this state lies 48 meV per Co below parallel spins. The list leaves out the state without moments, which lies at +460."]}}